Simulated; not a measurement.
{"formula": "Y5Si4", "space_group": "Pnma", "property": "dilute substitutional solute", "of": {"solute": "Ga"}, "method": {"name": "r²SCAN supercell, relaxed in a fixed cell and corrected for its strain", "program": "dft", "known_error": "In pure non-magnetic metals, plain r²SCAN missed 22 measured heats of solution by 0.13 eV on average and up to 0.5, 32 changes of volume by 0.6 Å³ and up to 3.8, with transition metals' the worst, and 18 bindings with a vacancy by 0.07 eV and up to 0.2, and all three heats at saturation were 0.3 to 0.7 eV too high; no compound was checked; no magnet was checked in this functional."}, "notes": ["An element's sites are numbered in the order in which the structure lists them."], "caution": "The crystal's structure or ground state is in some doubt; see the notes after the results.", "structure": {"cell": {"a": 7.468, "b": 14.657, "c": 7.683}, "sites": [["Y", "4c", 0.1411, 0.25, 0.0099], ["Y", "8d", 0.0333, 0.598, 0.6835], ["Y", "8d", 0.1862, 0.622, 0.1788], ["Si", "4c", 0.0173, 0.25, 0.6012], ["Si", "4c", 0.2561, 0.25, 0.375], ["Si", "8d", 0.1406, 0.0416, 0.9743]], "relaxed_in": "r²SCAN", "starting_structure": "a calculated one from the Materials Project"}, "values": {"replaces": "Si", "site": ["Si", "8d", 0.1406, 0.0416, 0.9743], "heat_of_solution_from_its_element_eV": -1.12, "chemical_potential_of_the_replaced_atom_for_that_heat_from_its_element_eV": -1.37, "heat_of_solution_at_saturation_eV": 0.08, "change_of_volume_Å3_per_solute_atom": 2.9}, "ground_state": {"method": "r²SCAN", "program": "dft", "energy_above_hull_meV_per_atom": 12, "magnetic_order": "ferromagnetic", "kind_of_order_is_decided_in_this_method": false}, "notes_on_the_results": {"notes": ["One atom of Ga took the place of one of Si or Y in a ferromagnetic supercell of 72 atoms that repeats every 10.7 Å, and the atoms were relaxed in the fixed cell. Each of six unlike sites was calculated.", "Its heat of solution on Si3 is −1.12 eV, counted from α-Ga (space group Cmce), so dissolving it gives off heat. That is for the growth of the host that favours the solute most, with a chemical potential, counted from the element at 0 K, of −1.37 eV for Si, in equilibrium with solid Y₅Si₃ from the Materials Project and solid YSi from the Materials Project. The heat would be −1.10 eV on Si1, −1.06 eV on Si2, 0.52 eV on Y1, 1.88 eV on Y3 and 2.02 eV on Y2, in the growth that favours each. At saturation the heat on Si3 is 0.08 eV, with chemical potentials, counted from the elements at 0 K, of −1.20 eV for Ga and −1.37 eV for Si, in equilibrium with solid YSi from the Materials Project and solid Y₂GaSi from OQMD. That heat depends on how stable solid Y₂GaSi really is, for which only a predicted structure was used. The higher the heat at saturation, the less dissolves.", "With the Ga on Si3, relaxing moves the nearest atoms: 1 Si by 0.02 Å outwards; 2 Y by 0.02 Å outwards on average. The Ga ends 0.07 Å off the site, and as nearest neighbours has 1 Si at 2.54 Å and 4 Y at 2.85 to 3.03 Å. By the cell's stress and the host's bulk modulus, each atom of Ga would swell the crystal by 2.9 Å³, or 12% of a mean atom's volume. The Ga has next to no moment. It changes the crystal's net moment by −1.33 μB.", "On Si1 the Ga would change the volume by +3.8 Å³, and has 1 Si at 2.52 Å and 5 Y at 2.94 to 2.99 Å. On Si2 it would change the volume by +3.7 Å³, and has 1 Si at 2.53 Å and 2 Y at 2.93 to 3.02 Å. On Y1 it would change the volume by −13.8 Å³, and has 6 Si at 2.70 to 3.70 Å and 8 Y at 3.35 to 3.40 Å. On Y3 it would change the volume by −8.3 Å³, ends 1.12 Å off the site, and has 3 Si at 2.50 to 2.66 Å and 1 Y at 2.99 Å.", "No site between the atoms was calculated. Each cell was relaxed again after the Ga had been pushed 0.3 Å off its place, so that no symmetry could hold it. That gained no more than 0.02 eV. A lower form may still have been missed. Zero-point motion and the entropy of vibrations are left out.", "The remaining notes are on the crystal's structure and ground state.", "The magnetic order is undecided, since the lowest states are too close to rank with confidence. DFT often gives a metal weak moments that the real one lacks, so this one's may not be real."]}, "run_times": {"this_property": ["Choice of a supercell: 2 s on 16 vCPUs (AMD EPYC).", "r²SCAN single point (36 atoms, 216 k-points, spin-polarised): 2.5 min on 16 vCPUs (AMD EPYC).", "r²SCAN single point, 5 runs (spin-polarised): from 1.9 min (36 atoms, 216 k-points) to 12 min (72 atoms, 108 k-points) on 16 vCPUs (AMD EPYC), summing to 41 min.", "r²SCAN single point, 3 runs (72 atoms, 108 k-points, spin-polarised): 10 to 12 min each on 32 vCPUs (AMD EPYC), summing to 35 min.", "r²SCAN relaxation in a fixed cell, 18 runs (72 atoms, 16 k-points, spin-polarised): from 2.8 min (4 steps) to 9.8 min (10 steps) on 16 vCPUs (AMD EPYC), summing to 79 min.", "Together these used 51 vCPU-hours.", "Its runs, timed or not, include those on the perfect crystal, but not any shared ones behind its elements' energies and its competing phases."]}}